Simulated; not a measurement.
{"property": "XPS core-level shifts at a defect", "host": "monoclinic ZrO₂", "formula": "ZrO2", "space_group": "P2_1/c", "defect": "Ge on a site of Zr next to Mg on a site of Zr", "symbol": "Ge_Zr–Mg_Zr(-2)", "charge": -2, "series": ["Core-level shifts of Ge in monoclinic ZrO₂", "Core-level shifts of Mg in monoclinic ZrO₂", "Core-level shifts of the host's atoms around a guest on a site of Zr next to Mg on a site of Zr in monoclinic ZrO₂"], "method": "Every value is calculated by DFT, and not measured, in the plane-wave PAW program VASP 6.6.1. The cell has 144 sites, on a lattice from r²SCAN in our DFT code, with one mean-value k-point, a cutoff of 410 eV, a finer grid for the density than usual and the PAW files Ge_d_GW, Mg_GW, O and Zr_sv. The start is the lowest state of this charge in an earlier search of many sites, shapes and spins, in r²SCAN and HSE06. Its relaxation is in the meta-GGA r²SCAN, as a closed shell. That state's bonds, charges and core levels are used to choose at most three atoms, within 5.5 Å of the defect. On that structure, r²SCAN, the screened hybrid HSE06 and the GGA PBEsol give each one's binding energy as the difference of two total energies (ΔSCF), without and with a whole core hole. Its electron leaves the cell, the valence electrons relax, and the atoms and the other core electrons are held. The hole has no spin, and there is no spin–orbit coupling. Such an energy holds a constant of the PAW file, so only its shift is given, from a reference in the same supercell. Our own code aligns each cell with the perfect one by its far atoms' core levels, and takes out the potential of a charged defect's images, as Kumagai and Oba's point charges (Phys. Rev. B 89, 195205) in the crystal's calculated static permittivity. Bader charges are from critic2, with the smooth valence density summed in the whole density's basins, so they can differ from all-electron ones. The warm-ups start from neutral atoms' density, which in a charged cell draws a harmless warning from VASP's mixer (BRMIX).", "definitions": "A positive shift is to a higher binding energy. It's that between two peaks of one sample, with one Fermi level, in the limit of few defects. A defect that moves the Fermi level also moves all the peaks together, which isn't counted. A charged defect's own potential is counted, with no screening by free carriers or by a nearby defect of the other sign. The initial-state part is from the Kohn–Sham core level in the ground state, and the screening part is the rest, which is negative where the electrons screen the hole better than at the reference. The final state is the one that an SCF with a closed shell reached, and there are no satellites, widths or intensities. Few atoms lie beside a dilute defect, so a shift doesn't show that its peak could be seen. A small v is a vacancy.", "lab_check": "This method missed its lab check, whose mark was a mean miss of 25%. On 36 shifts of a host's atom with one or two known bonds changed, r²SCAN's mean miss was 0.63 eV, or 56% of the measured shifts' mean size (59% in HSE06 and 52% in PBEsol). Of the 34 that were measured at 0.3 eV or more, it gave 33 the right sign and 1 almost no shift, but it gave the smaller shift of Si–H in silicon the wrong sign. All are lines of O, C, Si, Ge or As, so no metal's line was checked, and none was measured at a lone defect in a bulk crystal. They are of the same bond at a surface, at an interface or in a film, where its strain, screening and charge differ. Our shift was too large in 13 of the 14 where our defect was charged (mostly O–H), and too small in 15 of the 22 where it was neutral. On 6 shifts between two forms of a guest, mostly in heavily doped or implanted samples, r²SCAN's mean miss was 2.55 eV (89%), with every sign right. Most of that miss is from two shifts in SiO₂ between forms of opposite charge, which it made about 2.5 times too large.", "known_error": "In our tests in r²SCAN, a cell about twice as large moved 35 shifts at 16 charged defects by a mean 0.02 eV (1.5% of their mean size) and at most 0.08, and 12 shifts at 6 neutral ones by a mean 0.04 eV (6%) and at most 0.15, at a deep defect in silicon. A cutoff of 600 eV with harder PAW files for the light elements moved 20 shifts by a mean 0.01 eV (0.7%). Like atoms' core levels in the perfect cells differ by up to 0.04 eV, and mostly by under 0.01, so a shift of under 0.1 eV means little. Searching 61 defects again, with three times the random moves, found a lower state at 7 of their 183 stable charges (4%).", "notes": ["In our test on one pair of gas molecules, the frozen core of this PAW file for Mg made the Mg 2p shift 13% larger than all-electron ΔSCF's in PySCF."], "lines": [{"line": "Ge 2p", "atom": "Ge1", "which": "the defect's own Ge", "neighbours_in_r²SCAN": "6 O at 1.83 to 2.18 Å", "Bader_charge_in_r²SCAN_e": 2.47, "against": "the line of Ge_Zr(0) in the same crystal", "shift_eV": {"r²SCAN": -0.4, "HSE06": -0.42, "PBEsol": -0.39}, "agreement_between_methods": "The three methods agree on the sign. They span 0.03 eV, or 7% of their mean size.", "parts_in_r²SCAN_eV": {"initial_state": -0.42, "screening": 0.02}, "alignment_and_images_included_in_r²SCAN_eV": -0.4, "reference_sites_in_r²SCAN": [{"neighbours": "6 O at 1.86 to 2.18 Å", "Bader_charge_e": 2.47}]}, {"line": "Mg 2p", "atom": "Mg2", "which": "the defect's own Mg", "neighbours_in_r²SCAN": "7 O at 2.09 to 2.65 Å", "Bader_charge_in_r²SCAN_e": 1.72, "against": "the line of Mg_Zr(-2) in the same crystal", "shift_eV": {"r²SCAN": 0.24, "HSE06": 0.26, "PBEsol": 0.24}, "agreement_between_methods": "The three methods agree on the sign. They span 0.02 eV, or 8% of their mean size.", "parts_in_r²SCAN_eV": {"initial_state": 0.23, "screening": 0.01}, "alignment_and_images_included_in_r²SCAN_eV": -0.08, "reference_sites_in_r²SCAN": [{"neighbours": "7 O at 2.02 to 2.52 Å", "Bader_charge_e": 1.72}]}, {"line": "O 1s", "atom": "O3", "which": "the O whose bonds the defect changes most, or one of several such, which is on or near a site of its own, 1.8 Å from the nearest part of the defect", "neighbours_in_r²SCAN": "1 Ge at 1.83 Å, 1 Mg at 2.12 Å and 1 Zr at 2.12 Å", "Bader_charge_in_r²SCAN_e": -1.35, "against": "the line of O on the same kind of site in the perfect crystal", "shift_eV": {"r²SCAN": -0.4, "HSE06": -0.44, "PBEsol": -0.42}, "shift_from_the_mean_line_of_all_its_sites_eV": {"r²SCAN": -0.63, "HSE06": -0.69, "PBEsol": -0.64}, "agreement_between_methods": "The three methods agree on the sign. They span 0.04 eV, or 10% of their mean size.", "parts_in_r²SCAN_eV": {"initial_state": -0.58, "screening": 0.18}, "alignment_and_images_included_in_r²SCAN_eV": -0.5, "reference_sites_in_r²SCAN": [{"share": 0.5, "neighbours": "4 Zr at 2.15 to 2.27 Å", "Bader_charge_e": -1.36, "shift_from_the_mean_eV": 0.22}, {"is_this_atom's": true, "share": 0.5, "neighbours": "3 Zr at 2.05 to 2.16 Å", "Bader_charge_e": -1.3, "shift_from_the_mean_eV": -0.22}]}], "structure_in_r²SCAN": {"shape": "One Ge lies on a 7-fold site of Zr, with 6 O at 1.83 to 2.18 Å. One Mg lies on a 7-fold site of Zr, with 7 O at 2.09 to 2.65 Å. Those two atoms are 3.67 Å apart.", "largest_force_eV_per_Å": 0.02, "triplet_above_the_closed_shell_at_this_structure_and_k_point_eV": 4.08, "nearest_and_most_shifted_atoms": {"columns": "atom, x, y and z (Å from the defect's middle), Bader charge (e), and initial-state shift (eV; Ge 2p, Mg 2p, O 1s and Zr 3d) from its own site in the perfect crystal, or for one of the defect's own atoms from its reference", "rows": ["Ge1 1.302 1.251 -0.312 +2.47 -0.42", "Mg2 -1.302 -1.251 0.312 +1.72 +0.23", "O3 0.475 -0.117 0.570 -1.35 -0.58", "O4 -0.231 2.301 -0.486 -1.31 -0.08", "O5 0.683 0.582 -2.030 -1.30 -0.10", "O6 2.082 2.362 1.087 -1.33 -0.07", "O7 2.866 0.189 -0.982 -1.34 -0.20", "O8 -0.673 -2.079 2.121 -1.33 -0.75", "O9 -0.307 -2.894 -0.504 -1.33 -0.80", "O10 -2.150 0.042 -1.161 -1.39 -0.70", "O11 2.458 2.739 -1.401 -1.33 -0.24", "O12 -2.594 0.160 1.493 -1.37 -0.56", "O13 -3.115 -2.556 1.291 -1.37 -0.80", "O14 -2.745 -2.581 -1.474 -1.34 -0.79", "O15 2.797 -0.114 1.743 -1.30 -1.03", "Zr16 1.000 -0.951 2.448 +2.66 -0.61"]}, "references": {"Ge_Zr(0)": "One Ge lies on a 7-fold site of Zr, with 6 O at 1.86 to 2.18 Å.", "Mg_Zr(-2)": "One Mg lies on a 7-fold site of Zr, with 7 O at 2.02 to 2.52 Å."}, "primitive_cell_Å": ["5.1534 0.0000 -0.0098", "0.0000 5.2249 0.0000", "-0.8617 0.0000 5.2606"], "supercell_matrix": [[-1, -2, -1], [1, -2, 1], [-2, 1, 1]], "nearest_image_Å": 12.5}, "run_times": ["r²SCAN relaxation in VASP, with core levels and a triplet's single point, 3 runs (144 atoms): 671 to 1,751 s each on 16 vCPUs (AMD EPYC, Intel Xeon).", "r²SCAN relaxation of the perfect cell in VASP, with core levels (144 atoms): 244 s on 16 vCPUs (Intel Xeon).", "r²SCAN single point in VASP, and its Bader charges in critic2, 4 runs (144 atoms): 326 to 491 s each on 16 vCPUs (AMD EPYC, Intel Xeon).", "r²SCAN single points without a core hole and with each, in VASP, from a semilocal warm-up, 4 runs (144 atoms): 313 to 1,729 s each on 16 vCPUs (AMD EPYC, Intel Xeon).", "HSE06 single point without a core hole, in VASP, from a semilocal warm-up, 4 runs (144 atoms): 681 to 1,424 s each on 16 vCPUs (AMD EPYC, Intel Xeon).", "HSE06 single point with a core hole, in VASP, from a semilocal warm-up, 7 runs (144 atoms): 877 to 1,497 s each on 16 vCPUs (AMD EPYC, Intel Xeon).", "PBEsol single points without a core hole and with each, in VASP, from a semilocal warm-up, 4 runs (144 atoms): 267 to 347 s each on 16 vCPUs (AMD EPYC).", "PBEsol single point without a core hole, in VASP, from a semilocal warm-up (144 atoms): 203 s on 16 vCPUs (AMD EPYC)."]}